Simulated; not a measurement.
{"formula": "CsB3O5", "space_group": "P2_12_12_1", "property": "the gap in a hybrid whose share of exact exchange follows the crystal's screening", "method": {"name": "a dielectric-dependent hybrid, starting from the crystal as relaxed in r²SCAN", "program": "dft", "run_in": "DD-r²SCANH with spin–orbit coupling", "in_general": "DD-r²SCANH is r²SCAN with a share 1/ε∞ of exact exchange at every range. Elements beyond Ni bring spin–orbit coupling, except beside some lanthanides. Zero-point motion, narrowing wide gaps by up to 1 eV, is omitted. Allowing for both, over 39 solids (Riemelmoser et al., 2026, Nat. Commun. 17, 8323) its mean error was 0.1 eV for gaps under 4.5 eV and 0.4 above. HSE06 rivals it only below 2 eV. The DFT code gives the permittivity and the levels, and our own scripts find the band edges among them.", "caveats": ["This hybrid has no fitted number, but its authors chose r²SCAN as its base by agreement with measured band gaps, and this crystal may have been among those compared."]}, "notes": ["The DFT code calculated the crystal as relaxed in r²SCAN, with no atom moved, in the dielectric-dependent hybrid DD-r²SCANH, which here is r²SCAN with 41.0% exact exchange at every range."], "values": {"band_gap_by_DD-r²SCANH_in_eV": 9.67, "excess_of_the_least_direct_gap_over_the_band_gap_by_DD-r²SCANH_in_eV": 0.05, "electronic_permittivity_by_r²SCAN": 2.44}, "structure": {"cell": {"a": 6.047, "b": 8.48, "c": 9.599}, "sites": [["Cs", "4a", 0.0072, 0.2359, 0.1326], ["B", "4a", 0.0306, 0.9255, 0.8038], ["B", "4a", 0.071, 0.1472, 0.6445], ["B", "4a", 0.2364, 0.6275, 0.033], ["O", "4a", 0.0447, 0.7697, 0.7745], ["O", "4a", 0.0891, 0.5619, 0.944], ["O", "4a", 0.1277, 0.4804, 0.6026], ["O", "4a", 0.1682, 0.03, 0.7387], ["O", "4a", 0.2502, 0.2159, 0.5608]], "relaxed_in": "r²SCAN", "starting_structure": "a measured one from the Crystallography Open Database"}, "notes_on_the_results": {"notes": ["That share is the inverse of the electronic permittivity, which by perturbation theory in r²SCAN is 2.44, the mean of the principal values 2.38, 2.42 and 2.52.", "Band gap in DD-r²SCANH, with spin–orbit coupling: 9.67 eV, indirect, from the zone-boundary point k = (0, 0.5, 0) to Γ. The least direct gap is 9.72 eV, at Γ. Without the coupling the band gap is the same. Here k is in the reciprocal axes of the conventional cell."]}, "run_times": {"this_calculation": ["r²SCAN DFPT permittivity and Born charges with their ground state (36 atoms, 24 k-points, further k-points of its own for the field's response): 25 s on 16 vCPUs (AMD EPYC).", "r²SCAN-based global hybrid single point with band energies (36 atoms, 12 k-points, bands at 7 k-points): 3.0 min on 16 vCPUs (AMD EPYC).", "r²SCAN+SOC single point with band energies (36 atoms, 12 k-points, with a search for the band edges over many further k-points): 38 s on 16 vCPUs (AMD EPYC).", "r²SCAN-based global hybrid+SOC single point with band energies (36 atoms, 12 k-points, bands at 1 k-point): 10 min on 32 vCPUs (Intel Xeon).", "Together these used 6.6 vCPU-hours."]}}